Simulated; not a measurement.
{"formula": "MgZrN2", "space_group": "I4_1/amd", "property": "point defect", "of": {"defect": "interstitial H"}, "method": {"name": "HSE06 supercell at one k-point, with the atoms held where r²SCAN left them after a search in PBEsol, and corrected for its size", "program": "VASP 6.6.1, with our DFT code for the band gap and the permittivities, and pydefect 0.10.1 for the correction", "known_error": "Hydrogen's levels were 0.09 eV from measured ones on average in eight semiconductors."}, "notes": ["Charges from +1 to −1 were calculated, in a supercell of 80 atoms whose images lie 10.0 Å apart. There, at one mean-value k-point, away from Γ, VASP relaxed nine defect structures with PBEsol, and then, with r²SCAN, the best at each charge that the defect held. A relaxation stops, often at its first step in the second functional, once it is predicted to gain under 4 meV more in the first or 8 meV in the second, and that gain is counted. One that runs out of steps may have up to 50 meV left. The size correction (after Kumagai and Oba) uses a static permittivity of 42 to 56 by axis.", "Only its likeliest places were calculated, so a lower one may have been missed. Only the nearest neighbours are listed, so longer bonds may be left out.", "A shallow level's depth isn't the hybrid's own, since the model takes its mass and permittivity from the study in r²SCAN."], "caution": "Some of these results are doubtful; see the notes after them.", "structure": {"origin_choice": 2, "cell": {"a": 4.457, "c": 9.209}, "sites": [["Mg", "4a", 0, 0.75, 0.125], ["Zr", "4b", 0, 0.25, 0.375], ["N", "8e", 0, 0.25, 0.1347]], "relaxed_in": "r²SCAN", "starting_structure": "a calculated one from the Materials Project"}, "values": {"host_band_gap_eV": 1.6, "stable_charges": [1, 0], "transition_levels": [{"charges": "+1/0", "above_valence_band_eV": 1.6, "below_conduction_band_eV": 0.0, "kind": "shallow donor"}]}, "ground_state": {"method": "r²SCAN", "program": "our DFT code", "energy_above_hull_meV_per_atom": 0, "magnetic_order": "none"}, "notes_on_the_results": {"notes": ["VASP then ran HSE06 on two of the defect's structures and on the perfect cell, with the atoms held. Those are the states that were stable in r²SCAN or might become so, and the hybrid hasn't tested any other charge. The valence-band top is the perfect cell's highest level, moved by r²SCAN's step from its k-point to the true top, and the gap of 1.6 eV is HSE06's by our DFT code.", "As the Fermi level rises through the gap, the defect's charge goes from +1 to 0. (+1/0) is shallow: no deeper state of its electron was found, and a hydrogen-like model with a calculated band mass of 0.29 free-electron masses binds it by under 0.01 eV. No negative state was found to be stable in the gap.", "Counting from the valence-band top, the study from r²SCAN's energies, in the same gap, has (+1/0) shallow, under 0.01 eV from the conduction-band bottom by a hydrogen-like model.", "At a charge of +1, it has 1 N at 1.02 Å.", "In HSE06 some of the charge is in a band at a charge of 0, so that state is left out.", "These further numbers aren't settled. A state at a charge of 0 isn't counted, since some of the charge is in a band. If it is counted, then by HSE06's own states, at +1 and 0, (+1/0) lies 0.62 eV inside the conduction band. The energy of so spread an electron depends on the cell. At its one k-point, the perfect crystal's lowest empty level lies 0.80 eV above the conduction-band bottom, and the electron gains up to 0.14 eV by exchange with itself.", "The remaining notes are on the crystal's structure and ground state.", "At its size, the gap in r²SCAN is typically 20 to 40% too narrow, by our tests, and can be under half the real one."]}, "run_times": {"this_property": ["Our DFT code, r²SCAN single point (8 atoms, 5×5×5 k-mesh): 2 s on 4 vCPUs (AMD EPYC 9R45).", "Our DFT code, HSE06 single point (8 atoms, 147 k-points): 9.7 min on 16 vCPUs (Intel Xeon).", "Our DFT code, r²SCAN single point with band energies (8 atoms, 245 k-points, bands at 4 k-points): 4 s on 4 vCPUs (Intel Xeon 6975P-C).", "Our DFT code, r²SCAN DFPT Γ-point phonons, permittivity and Born charges with their ground state (8 atoms, 245 k-points, 980-point k-mesh for the density and further k-points of its own for the field's response): 32 s on 16 vCPUs (Intel Xeon).", "pydefect, finite-size charge corrections, 10 runs: 2 to 3 s each on 4 vCPUs, summing to 25 s.", "Its runs, timed or not, include those on the perfect crystal, and the semilocal search for the defect's structures."]}}